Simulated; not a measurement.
{"material": "amorphous Ta₅₁Ti₄₉", "nominal_atomic_percent": {"Ta": 51.0, "Ti": 49.0}, "how_its_cells_were_made": "The learned potential PET-MAD-S 1.6 cooled 6 melts of about 99 atoms (starting temperature 2200 to 2400 K) at 17 to 170 K/ps, with its pressure corrected to DFT's, to 45% of their starting temperature, and then to 300 K in a few ps. VASP, in r²SCAN at one k-point, without spin, then relaxed each glass's atoms and volume at 0 K. So fast a quench leaves more disorder than a real glass has, and the composition may really crystallise or unmix.", "cells": 4, "density": {"method": "The volume that VASP's r²SCAN gave after the learned potential's quench.", "known_error": "Against 31 measured amorphous metals it was 3% high on average, and its root-mean-square error in a change was 9%.", "g_per_cm3": 10.8}, "resistivity": {"method": "Calculated by the Kubo–Greenwood formula, in r²SCAN without spin, by our plane-wave PAW DFT code, at 500 eV on a shifted 3×3×3 mesh. The formula's delta function is broadened to a half-width of 0.1 eV at 1/e of its height. The cells' conductivities are averaged over the axes and then over the cells. The structure is VASP's relaxed one, with no thermal motion, so the temperature enters only by the Fermi function. Spin–orbit coupling, localisation beyond the cell, and a real sample's impurities, voids and surfaces are left out.", "known_error": "It narrowly missed our bar on 93 measured amorphous metals with under 40% of Mn, Fe and Co. It was about 10% low on average, and the root-mean-square error of the logarithm was 26% (32% among films), against 53% for one constant. By a split made afterwards, the 71 that are based on transition metals give 21% against 28%, with 83% of clearly different pairs in the right order, where our bar is 85%. All ten that measure over 300 µΩ cm came out at 0.4 to 0.7 of that. Only one of the 93 held nitrogen, and none was a boride or phosphide of an early transition metal.", "numerical_tests": "In tests on other cells, a 4×4×4 mesh moved seven resistivities by −2 to +7%. In PBEsol, 200 atoms moved three glasses' by about 1%, and raised a better conductor's by 19%. Our own sum on VASP's matrix elements agreed within 3% in three cells, in r²SCAN and PBEsol.", "cautions": ["Some of these results are doubtful; see the notes after them."], "at_300_k_microohm_cm": 150.0, "its_standard_error_over_the_cells": 3.0, "by_cell_microohm_cm": {"1": 153.0, "2": 144.0, "3": 159.0, "4": 147.0}, "at_other_broadenings_microohm_cm": {"0.05 eV": 154.0, "0.2 eV": 146.0, "0.4 eV": 139.0}, "notes_on_the_results": {"cautions": ["In cells 1, 2, 3 and 4, Bragg reflections are stronger than in most of our glasses, and such partial order can lower the resistivity.", "In cell 1, the program found no broadening at which the conductivity is level at 300 K.", "Among the checked alloys that were calculated at 100 to 200 µΩ cm, one constant did as well as this method (22%), so a small difference from another such alloy may not be real."]}}, "thermal_conductivity": {"method": "The electrons' part is from the same Kubo–Greenwood sums, in r²SCAN without spin, by our plane-wave PAW DFT code. The vibrations' part is by the harmonic theory of Allen and Feldman, in r²SCAN without spin, by our plane-wave PAW DFT code. That relaxed the atoms of cells 1 and 2 again, and found the force constants by perturbation theory, at 500 eV and Γ with the levels smeared by 0.2 eV. They were interpolated to 4×4×4 wavevectors, and the theory's delta function was given a standard deviation of 0.49 meV. The structure is frozen at every temperature. Anharmonicity and the long free paths of sound waves are left out.", "known_error": "It failed our check on 17 totals from laboratories, with a root-mean-square error of the logarithm of 44%, against 42% for a guess from one resistivity for all. Without one paper's three Fe–Sn films, whose values are indirect, those are 27 and 39%. By a split made afterwards, the seven non-magnetic ones, all bulk glasses of Zr or Pd, give 9 and 15%, but are too few to judge by. The electrons' part has the resistivity's error. In five non-magnetic glasses the vibrations' part was 0.4 to 0.8 of what the measured total leaves after the Wiedemann–Franz law. Only room temperature was compared.", "total_at_300_k_w_per_m_k": 5.39, "electrons_part_at_300_k_w_per_m_k": 4.91, "their_lorenz_number_v2_per_k2": 2.46e-08, "vibrations_part_at_300_k_w_per_m_k": 0.48, "total_by_temperature_w_per_m_k": {"100 K": 2.02, "150 K": 2.88, "200 K": 3.72, "250 K": 4.56, "300 K": 5.39, "400 K": 7.08, "500 K": 8.8, "600 K": 10.6}}, "thermopower": {"method": "The same Kubo–Greenwood sums, in r²SCAN without spin, by our plane-wave PAW DFT code.", "known_error": "It isn't converged in the mesh or the broadening, and halving or doubling that flipped its sign in about a third of 270 alloys. In three papers' nine glasses, eight of them based on Ca or Ga, its sign was right, and its root-mean-square error was 4 µV/K, against 6 for guessing zero. It didn't follow their changes with composition.", "at_300_k_microvolt_per_k": 4.0, "its_standard_error_over_the_cells": 2.0, "at_other_broadenings_microvolt_per_k": {"0.05 eV": 5.9, "0.2 eV": 2.9}}, "density_of_states": {"method": "Our sums over the same levels, in r²SCAN without spin, by our plane-wave PAW DFT code, each broadened by exp(−x²/s²) with s = 0.15 eV, and counting both spins.", "known_error": "It wasn't checked against measurements. A measured Sommerfeld coefficient is larger than the bare one, by the electrons' coupling to vibrations and spins.", "at_the_fermi_level_per_ev_and_atom": 1.1, "bare_sommerfeld_coefficient_mj_per_k2_and_mole_of_atoms": 2.5, "by_depth_below_the_fermi_level_per_ev_and_atom": {"0.5 eV": 1.42, "1 eV": 1.49, "1.5 eV": 1.26, "2 eV": 0.84, "2.5 eV": 0.72, "3 eV": 0.86, "3.5 eV": 0.71, "4 eV": 0.36, "4.5 eV": 0.23, "5 eV": 0.15, "5.5 eV": 0.15, "6 eV": 0.1, "6.5 eV": 0.08, "7 eV": 0.06, "7.5 eV": 0.02, "8 eV": 0.0}}, "thermodynamics": {"method": "Our harmonic sums over the modes of cells 1 and 2, in r²SCAN without spin, by our plane-wave PAW DFT code, at constant volume and with no part for electrons or spins.", "known_error": "They weren't checked against measurements. They leave out anharmonicity, expansion, the glass transition and the configurational entropy.", "heat_capacity_j_per_g_k": {"100 K": 0.146, "150 K": 0.178, "200 K": 0.192, "250 K": 0.2, "300 K": 0.205, "400 K": 0.209, "500 K": 0.211, "600 K": 0.213}, "vibrational_entropy_at_300_k_j_per_k_and_mole_of_atoms": 36.8, "zero_point_energy_mev_per_atom": 28.2}, "notes_on_the_results": {"remarks": ["3 of the 6 melts showed Bragg peaks at first, and ended amorphous only when cooled again, faster.", "2 of the 6 melts ended with crystallites or stacked layers, and are left out."]}, "run_times": ["r²SCAN ground state and Kubo–Greenwood sums in our DFT code, 4 runs (98 to 102 atoms): 344 to 443 s each on 16 vCPUs (AMD EPYC).", "r²SCAN relaxation, perturbation theory and Allen–Feldman sums in our DFT code, 2 runs (98 atoms): 870 to 885 s each on 16 vCPUs (AMD EPYC)."]}